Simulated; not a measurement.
{"formula": "K2CdFeCl6", "space_group": "P-1", "property": "Bader charges", "method": {"name": "r²SCAN+U+rVV10 (U = 2.5 eV on Fe), with Bader's analysis of the density", "program": "our DFT code", "known_error": "In our tests on over 100 crystals, our DFT code's and VASP's mean charges of an element differed by 0.01 e in the median, and by about 0.3 e at most, in perchlorates, where our DFT code's match a calculation with all the electrons."}, "notes": ["A Bader charge is not an oxidation state: in a salt it's usually smaller, and in an alloy it also counts how the atoms share the space.", "Our own script averages the atoms' charges, and gives any maximum of the density on a bond between two like atoms of a non-metal or metalloid to those atoms.", "The remaining notes are on the crystal's structure and ground state.", "In our tests on five chlorides and bromides, the gap in r²SCAN with a U was up to 1.5 eV too narrow.", "r²SCAN+U+rVV10 can choose the wrong magnetic order, or give one to a crystal that really has none.", "With a U, an order of the d orbitals can distort a crystal far more than it really does."], "values": {"mean_charges_e": {"K": 0.88, "Cd": 1.24, "Fe": 1.38, "Cl": -0.73}, "mean_basin_volumes_Å3": {"K": 21.7, "Cd": 15.4, "Fe": 10.8, "Cl": 29.8}}, "structure": {"cell": {"a": 6.899, "b": 6.961, "c": 7.107, "alpha": 119.03, "beta": 118.76, "gamma": 90.39}, "sites": [["K", "2i", 0.2505, 0.7467, 0.5016], ["Cd", "1a", 0, 0, 0], ["Fe", "1e", 0.5, 0.5, 0], ["Cl", "2i", 0.1944, 0.3203, 0.9947], ["Cl", "2i", 0.2528, 0.2632, 0.5084], ["Cl", "2i", 0.3216, 0.8112, 0.0088]], "relaxed_in": "r²SCAN+U+rVV10 (U = 2.5 eV on Fe)", "starting_structure": "a calculated one from the Alexandria database"}, "ground_state": {"method": "r²SCAN+U+rVV10", "program": "our DFT code", "energy_above_hull_meV_per_atom": 33, "magnetic_order": "antiferromagnetic"}, "notes_on_the_results": {"notes": ["The remaining notes are on the crystal's structure and ground state.", "The crystal's relaxation began in space group R-3 with 10 atoms in the primitive cell, and didn't keep that symmetry."]}, "run_times": {"this_property": ["Our DFT code, r²SCAN+U+rVV10 single point with Bader charges (20 atoms, 90 k-points, spin-polarised): 69 s on 16 vCPUs (Intel Xeon)."]}}